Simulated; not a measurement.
{"series": "Core levels after adsorption of PH3 on bare silicides and aluminides", "what_changes": "the compound", "about": "These values are gathered from the members' own records, and the series may have further members that aren't given here. A pair of members is compared in the methods that have both. The methods disagree on it if two put it in opposite orders, each by more than any stated margin, and it's otherwise too close to tell if one is within that margin. Signs are counted likewise. A percentage is null where the mean size is within the margin. Agreement between methods doesn't show that they're right.", "quantities": [{"quantity": "P 2p3/2 binding energy from the Fermi level, in eV", "methods_and_checks": ["Plane-wave PAW DFT in VASP 6.6.1, as the difference of total energies with and without a core hole, corrected on a surface for the hole's periodic images. Each functional takes the same structure, which r²SCAN+rVV10 in our DFT code relaxed, mostly from a learned potential's proposal. Each element's binding energies are tied to one measured line, so the functionals' agreement on their size shows little, and it's their changes between members that test them. The runs have a frozen core, and on our test molecules r²SCAN's 2p shifts of Al, Si, P and S were on average 6 to 7% larger than all-electron PySCF's, by up to 0.6 eV, and some metals' were off by as large a share or more. A small shift whose initial- and final-state parts nearly cancel can be off by a larger one. A member with unlike atoms of an element gives the sort that its note names. Unless the quantity names an element, that atom can be of another element from one member to the next, as the one that binds comes first. Outside metals each face has its own zero, its vacuum level, so a change of binding energy between faces includes that of their potentials, and spectra wouldn't show it as it stands. Members can differ in their site and coverage, and their own records have the known errors."], "members": [{"member": "bare C54-TiSi₂(001)", "note": "2p3/2 of P in PH3, bonded to 3 H, and to Ti of the surface; its sort is unchecked against measurements", "r²SCAN": 131.12, "RPBE": 131.05, "PBEsol": 131.03}, {"member": "bare CoSi₂(111), ending in a Si–Co–Si trilayer", "note": "2p3/2 of P in PH3, bonded to 3 H, and to Co of the surface; its sort is unchecked against measurements", "r²SCAN": 130.74, "RPBE": 130.75, "PBEsol": 130.72}, {"member": "bare NiSi(010), in the setting Pnma, whose b is the shortest axis", "note": "2p3/2 of P in PH3, bonded to 3 H, and to Ni of the surface; its sort is unchecked against measurements", "r²SCAN": 130.86, "RPBE": 130.83, "PBEsol": 130.79}, {"member": "bare NiAl(110)", "note": "2p3/2 of P in PH3, bonded to 3 H, and to Ni of the surface; its sort is unchecked against measurements", "r²SCAN": 130.94, "RPBE": 130.9, "PBEsol": 130.86}, {"member": "bare RuAl(110)", "note": "2p3/2 of P in PH3, bonded to 3 H, and to Ru of the surface; its sort is unchecked against measurements", "r²SCAN": 130.59, "RPBE": 130.58, "PBEsol": 130.53}], "agreement": {"margin": 0.1, "all methods": {"on_each_member's_sign": {"agree": 5, "disagree": 0}, "on_each_pair's_order": {"agree": 8, "disagree": 0, "too_close_to_tell": 2}}, "RPBE against r²SCAN": {"on_each_member's_sign": {"agree": 5, "disagree": 0}, "on_each_pair's_order": {"agree": 8, "disagree": 0, "too_close_to_tell": 2}, "mean_difference": -0.028, "mean_absolute_difference_as_percent_of_the_mean_size": 0.0, "mean_absolute_difference_in_changes_between_members_as_percent_of_their_mean_size": 15.1}, "PBEsol against r²SCAN": {"on_each_member's_sign": {"agree": 5, "disagree": 0}, "on_each_pair's_order": {"agree": 8, "disagree": 0, "too_close_to_tell": 2}, "mean_difference": -0.064, "mean_absolute_difference_as_percent_of_the_mean_size": 0.0, "mean_absolute_difference_in_changes_between_members_as_percent_of_their_mean_size": 12.7}}}, {"quantity": "shift from free PH3's P bonded to 3 H, in eV", "methods_and_checks": ["Plane-wave PAW DFT in VASP 6.6.1, as the difference of total energies with and without a core hole, corrected on a surface for the hole's periodic images. Each functional takes the same structure, which r²SCAN+rVV10 in our DFT code relaxed, mostly from a learned potential's proposal. Each element's binding energies are tied to one measured line, so the functionals' agreement on their size shows little, and it's their changes between members that test them. The runs have a frozen core, and on our test molecules r²SCAN's 2p shifts of Al, Si, P and S were on average 6 to 7% larger than all-electron PySCF's, by up to 0.6 eV, and some metals' were off by as large a share or more. A small shift whose initial- and final-state parts nearly cancel can be off by a larger one. A member with unlike atoms of an element gives the sort that its note names. Unless the quantity names an element, that atom can be of another element from one member to the next, as the one that binds comes first. Outside metals each face has its own zero, its vacuum level, so a change of binding energy between faces includes that of their potentials, and spectra wouldn't show it as it stands. Members can differ in their site and coverage, and their own records have the known errors."], "members": [{"member": "bare C54-TiSi₂(001)", "note": "2p3/2 of P in PH3, bonded to 3 H, and to Ti of the surface; counted from free PH3's P bonded to 3 H; its sort is unchecked against measurements", "r²SCAN": -2.16, "RPBE": -2.33, "PBEsol": -2.17}, {"member": "bare CoSi₂(111), ending in a Si–Co–Si trilayer", "note": "2p3/2 of P in PH3, bonded to 3 H, and to Co of the surface; counted from free PH3's P bonded to 3 H; its sort is unchecked against measurements", "r²SCAN": -1.01, "RPBE": -1.23, "PBEsol": -1.12}, {"member": "bare NiSi(010), in the setting Pnma, whose b is the shortest axis", "note": "2p3/2 of P in PH3, bonded to 3 H, and to Ni of the surface; counted from free PH3's P bonded to 3 H; its sort is unchecked against measurements", "r²SCAN": -1.46, "RPBE": -1.67, "PBEsol": -1.52}, {"member": "bare NiAl(110)", "note": "2p3/2 of P in PH3, bonded to 3 H, and to Ni of the surface; counted from free PH3's P bonded to 3 H; its sort is unchecked against measurements", "r²SCAN": -1.28, "RPBE": -1.53, "PBEsol": -1.37}, {"member": "bare RuAl(110)", "note": "2p3/2 of P in PH3, bonded to 3 H, and to Ru of the surface; counted from free PH3's P bonded to 3 H; its sort is unchecked against measurements", "r²SCAN": -1.71, "RPBE": -1.88, "PBEsol": -1.71}], "agreement": {"margin": 0.1, "all methods": {"on_each_member's_sign": {"agree": 5, "disagree": 0}, "on_each_pair's_order": {"agree": 10, "disagree": 0}}, "RPBE against r²SCAN": {"on_each_member's_sign": {"agree": 5, "disagree": 0}, "on_each_pair's_order": {"agree": 10, "disagree": 0}, "mean_difference": -0.204, "mean_absolute_difference_as_percent_of_the_mean_size": 13.4, "mean_absolute_difference_in_changes_between_members_as_percent_of_their_mean_size": 7.7}, "PBEsol against r²SCAN": {"on_each_member's_sign": {"agree": 5, "disagree": 0}, "on_each_pair's_order": {"agree": 10, "disagree": 0}, "mean_difference": -0.054, "mean_absolute_difference_as_percent_of_the_mean_size": 3.5, "mean_absolute_difference_in_changes_between_members_as_percent_of_their_mean_size": 11.0}}}, {"quantity": "shift from the substrate's own line, of a surface atom that the species has changed, in eV", "methods_and_checks": ["Plane-wave PAW DFT in VASP 6.6.1, as the difference of total energies with and without a core hole, corrected on a surface for the hole's periodic images. Each functional takes the same structure, which r²SCAN+rVV10 in our DFT code relaxed, mostly from a learned potential's proposal. Each element's binding energies are tied to one measured line, so the functionals' agreement on their size shows little, and it's their changes between members that test them. The runs have a frozen core, and on our test molecules r²SCAN's 2p shifts of Al, Si, P and S were on average 6 to 7% larger than all-electron PySCF's, by up to 0.6 eV, and some metals' were off by as large a share or more. A small shift whose initial- and final-state parts nearly cancel can be off by a larger one. A member with unlike atoms of an element gives the sort that its note names. Unless the quantity names an element, that atom can be of another element from one member to the next, as the one that binds comes first. Outside metals each face has its own zero, its vacuum level, so a change of binding energy between faces includes that of their potentials, and spectra wouldn't show it as it stands. Members can differ in their site and coverage, and their own records have the known errors."], "members": [{"member": "bare C54-TiSi₂(001)", "note": "2p3/2 of surface Ti bonded to 8 Si, and to P of the species; its sort is unchecked against measurements", "r²SCAN": 0.35, "RPBE": 0.32, "PBEsol": 0.33}, {"member": "bare CoSi₂(111), ending in a Si–Co–Si trilayer", "note": "2p3/2 of surface Co bonded to 7 Si, and to P of the species; its sort is unchecked against measurements", "r²SCAN": 0.06, "RPBE": 0.05, "PBEsol": 0.05}, {"member": "bare NiSi(010), in the setting Pnma, whose b is the shortest axis", "note": "2p3/2 of surface Ni bonded to 4 Si, and to P of the species; its sort is unchecked against measurements", "r²SCAN": -0.39, "RPBE": -0.38, "PBEsol": -0.38}, {"member": "bare NiAl(110)", "note": "2p3/2 of surface Ni bonded to 6 Al and 4 Ni, and to P of the species; its sort is unchecked against measurements", "r²SCAN": 0.38, "RPBE": 0.33, "PBEsol": 0.31}, {"member": "bare RuAl(110)", "note": "3d5/2 of surface Ru bonded to 6 Al and 4 Ru, and to P of the species; its sort is unchecked against measurements", "r²SCAN": 0.28, "RPBE": 0.26, "PBEsol": 0.24}], "agreement": {"margin": 0.1, "all methods": {"on_each_member's_sign": {"agree": 4, "disagree": 0, "too_close_to_tell": 1}, "on_each_pair's_order": {"agree": 7, "disagree": 0, "too_close_to_tell": 3}}, "RPBE against r²SCAN": {"on_each_member's_sign": {"agree": 4, "disagree": 0, "too_close_to_tell": 1}, "on_each_pair's_order": {"agree": 7, "disagree": 0, "too_close_to_tell": 3}, "mean_difference": -0.02, "mean_absolute_difference_as_percent_of_the_mean_size": 8.2, "mean_absolute_difference_in_changes_between_members_as_percent_of_their_mean_size": 7.7}, "PBEsol against r²SCAN": {"on_each_member's_sign": {"agree": 4, "disagree": 0, "too_close_to_tell": 1}, "on_each_pair's_order": {"agree": 7, "disagree": 0, "too_close_to_tell": 3}, "mean_difference": -0.026, "mean_absolute_difference_as_percent_of_the_mean_size": 10.3, "mean_absolute_difference_in_changes_between_members_as_percent_of_their_mean_size": 10.4}}}]}